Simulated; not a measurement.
{"material": "amorphous SiO₂/largely crystalline HfO₂ with an oxide layer of 75% Ti and 25% Tb", "family": "dipole layers between amorphous silica and largely crystalline hafnia", "design": {"dopant": "Tb", "codopant": "Ti", "share": 75}, "added_cations_1e14_per_cm2": {"Tb": 1.81, "Ti": 5.44}, "method": "Learned potentials made this structure. NEP89 quenched the two films, and PET-MAD relaxed them, and then, with every mass set to 25 u, melted the middle of the stack at 5000 K, held it at 3200 K for 4.5 ps, cooled it to 1400 K in 9 ps and then to 100 K, and relaxed it. r²SCAN in our DFT code at 500 eV (PAW, Γ point, dipole correction) then relaxed it for up to 12 steps, towards 0.12 eV/Å. Atoms tagged 0 stayed where the potentials put them, and those tagged 2 moved as one body. The undoped stacks' and crystalline oxides' values were calculated beforehand in our DFT code, with the same PAW files. A threshold shift is the vacuum step of a blank, which is the same stack with a layer of HfO₂, less this stack's. The learned potential is poor for open 4f shells, so it melted Y in place of Tb, and only the DFT relaxation tells the two apart. There Tb is trivalent, with its 4f electrons held in the core, so their levels are left out of the gap.", "check_against_measurements": "This method missed its check: for six elements, differences between mean shifts were 0.32 V off, where 0.25 was allowed and predicting no change gives 0.44. That supports a large change's direction, and not its size. The other quantities are unchecked. No measured shift was compared for Tb. Measured with Ti alone, in other stacks: about +0.25 V for 1 nm of its oxide (Maeng et al., Applied Physics Letters 96, 082905, 2010).", "limits": "There is no silicon channel, gate metal or fixed charge, and the layer was put at the interface by hand. The potentials have no explicit long-range electrostatics. PET-MAD's energies favour large dipoles more than r²SCAN's do, so it probably exaggerates differences between layers. The slab's free faces can set its gap. The melt's height is fixed by an assumed volume for each oxide, which the added thickness mostly repeats.", "note": "This is one small glass. Its step scatters from glass to glass by 0.6 to 1.2 V, depending on the layer, so only the mean of many is a prediction. A state's shares are as our DFT code divides it among the atoms, and another division would give other shares.", "caution": "Some of these results are doubtful; see the notes after them.", "zero_of_the_shifts": "The blank only adds HfO₂ to HfO₂, which should shift nothing, yet its vacuum step lies 0.26 ± 0.05 V from that of the stack with no layer, for an unknown cause. So the zero of these shifts is unsure by about that much, and those from the blank were mostly more negative than the measured ones. This layer's mean shift is negative from the blank and positive from the stack with no layer, so the calculation doesn't show which way it moves a threshold.", "threshold_shift_of_all_cells_V": {"mean": -0.127, "standard_error": 0.06, "cells": 128, "mean_from_the_stack_with_no_layer": 0.138}, "r2SCAN": {"vacuum_step_hafnia_less_silica_eV": -1.349, "slab_gap_eV": 2.878, "highest_filled_state_shares": {"Si": 0.0, "O": 0.95, "Hf": 0.05, "Tb": 0.0, "Ti": 0.0}, "lowest_empty_state_shares": {"Si": 0.01, "O": 0.19, "Hf": 0.0, "Tb": 0.0, "Ti": 0.79}, "threshold_shift_V": -0.733, "largest_force_left_eV_per_angstrom": 0.067, "dopants": {"Tb": {"effective_coordination_number": 5.74, "oxygen_bond_angstrom": 2.302, "share_of_its_oxygens_on_Si": 0.18, "share_of_its_oxygens_on_Hf": 0.73}, "Ti": {"effective_coordination_number": 4.41, "oxygen_bond_angstrom": 1.877, "share_of_its_oxygens_on_Si": 0.48, "share_of_its_oxygens_on_Hf": 0.43}}, "Si_O_Si_bridges": 41, "oxygens_on_one_Si": 14, "O_O_bonds": 0}, "structure_from_the_learned_potentials": {"cell_angstrom": [10.5, 10.5, 29.0], "elements": "Si Si Si O O Si O Si O O O O O Si O Si O Si O O O Si O O Si O O O O O Si Si Si O Si Si O Si O O O O Si O Si O O O O O Si Si O O O Si Si O O O Si O O Si O O O O O O O O Hf O O O Hf O O O O O O O O O O O Hf Hf O O O O Hf O Hf Hf Hf Hf Hf O O O O Hf O Hf O Hf Hf O O O O Hf O O Hf O Hf Hf Hf O O Hf Hf O Hf Hf O O O O Hf O O O O O O O O O Tb O Ti Ti Tb O O Ti O Ti O O O Ti O O O O O Ti O O O", "tags": "10000010011110101010001000001111110011000001101000111111111011110110100012221221221222211111122111212121121212221121112221122111221221211122122111111111111111111111111", "positions_angstrom": [[5.824, 7.293, 13.787], [4.351, 6.326, 8.909], [2.448, 8.462, 8.06], [2.838, 4.144, 6.22], [7.627, 9.33, 5.362], [5.653, 1.527, 7.809], [5.05, 0.927, 9.145], [7.677, 0.293, 6.056], [6.146, 0.677, 6.49], [7.514, 3.611, 13.635], [6.193, 8.336, 12.613], [3.855, 6.209, 10.437], [3.572, 4.962, 16.719], [7.079, 5.138, 6.162], [6.869, 0.039, 14.56], [1.261, 4.443, 6.47], [2.039, 1.723, 12.654], [0.442, 7.311, 6.41], [4.943, 9.362, 10.572], [1.574, 8.473, 6.676], [0.241, 3.421, 5.668], [9.214, 2.897, 5.985], [9.303, 5.354, 12.183], [8.537, 1.519, 5.326], [8.112, 7.9, 5.992], [5.745, 7.101, 8.75], [7.882, 7.853, 7.613], [10.353, 6.924, 7.861], [9.472, 4.84, 9.601], [0.097, 0.38, 11.209], [1.328, 8.29, 11.095], [8.949, 0.545, 11.289], [8.48, 5.313, 10.796], [1.239, 6.016, 9.981], [7.291, 6.694, 8.602], [4.309, 4.074, 6.898], [7.18, 4.399, 11.156], [6.116, 9.671, 11.702], [3.362, 9.729, 8.408], [4.557, 2.524, 7.21], [8.149, 4.062, 5.6], [8.451, 0.153, 7.474], [8.473, 1.536, 8.342], [10.296, 8.093, 11.628], [4.002, 10.393, 9.731], [7.405, 5.312, 7.754], [1.584, 8.496, 9.521], [3.285, 7.091, 7.974], [7.002, 2.208, 8.412], [9.685, 7.836, 5.558], [3.319, 8.323, 14.89], [6.387, 4.381, 12.584], [7.908, 6.679, 10.095], [6.338, 5.853, 13.266], [8.526, 4.55, 15.687], [7.405, 3.406, 15.314], [1.664, 0.534, 11.646], [8.84, 1.397, 9.91], [1.891, 9.465, 12.127], [4.376, 4.826, 8.333], [2.418, 5.796, 11.065], [9.696, 9.111, 14.248], [10.294, 2.554, 17.794], [0.191, 5.594, 8.853], [0.984, 4.418, 8.089], [2.769, 0.652, 10.449], [5.438, 0.39, 12.523], [9.368, 2.627, 7.583], [7.652, 9.999, 11.17], [7.318, 6.586, 5.428], [1.026, 5.926, 5.832], [5.529, 4.662, 5.972], [1.193, 10.204, 19.56], [3.925, 6.535, 21.852], [6.412, 1.288, 23.611], [3.925, 10.034, 21.854], [6.464, 3.025, 19.427], [6.455, 6.535, 21.654], [1.208, 6.531, 21.675], [5.405, 4.649, 20.056], [6.412, 4.786, 23.608], [3.613, 1.281, 23.672], [7.62, 1.245, 18.912], [8.852, 8.283, 23.674], [1.167, 4.781, 23.631], [6.412, 8.291, 23.604], [9.182, 3.028, 21.86], [4.763, 1.207, 16.323], [6.614, 9.954, 19.595], [4.189, 8.288, 18.269], [5.603, 9.701, 17.774], [10.33, 4.87, 19.667], [2.388, 1.58, 19.327], [6.454, 10.042, 21.65], [2.464, 6.532, 23.255], [7.899, 8.772, 18.839], [1.224, 6.441, 19.511], [4.105, 3.149, 15.882], [10.3, 1.28, 22.155], [9.03, 0.923, 17.501], [7.705, 10.033, 23.239], [5.136, 8.585, 20.056], [1.209, 10.033, 21.674], [5.228, 1.197, 19.868], [10.241, 1.04, 15.636], [2.464, 3.03, 23.254], [3.782, 9.797, 14.581], [10.297, 4.78, 22.157], [8.677, 6.866, 17.073], [7.705, 6.532, 23.241], [2.464, 10.032, 23.255], [9.182, 10.031, 21.858], [3.14, 6.858, 19.175], [2.331, 2.201, 16.618], [6.457, 3.031, 21.652], [1.016, 2.995, 19.484], [2.354, 4.378, 11.745], [8.405, 9.736, 16.434], [7.705, 3.029, 23.241], [3.612, 8.282, 23.671], [5.043, 4.784, 22.135], [4.194, 5.173, 18.577], [9.35, 5.044, 17.595], [1.209, 3.026, 21.672], [3.928, 3.033, 21.856], [7.05, 8.044, 17.086], [4.022, 1.079, 18.172], [6.491, 7.715, 15.189], [5.042, 8.286, 22.133], [5.045, 1.284, 22.135], [4.328, 2.153, 14.095], [1.168, 8.283, 23.632], [8.851, 4.779, 23.672], [0.496, 8.292, 19.989], [10.298, 8.282, 22.157], [4.789, 3.095, 18.129], [7.819, 4.067, 18.427], [10.448, 1.268, 20.083], [1.169, 1.284, 23.632], [8.855, 1.279, 23.673], [0.049, 3.423, 14.206], [9.182, 6.532, 21.862], [3.611, 4.784, 23.67], [2.883, 9.837, 18.453], [10.244, 8.47, 16.527], [8.806, 1.014, 12.863], [5.097, 0.524, 14.35], [8.607, 0.334, 14.562], [1.934, 5.851, 15.674], [0.721, 6.725, 17.581], [1.692, 8.067, 14.681], [9.464, 4.724, 13.921], [4.175, 7.234, 14.02], [0.219, 7.919, 13.423], [0.038, 10.109, 17.942], [0.522, 4.441, 16.538], [2.03, 7.072, 12.017], [0.692, 2.618, 15.976], [5.958, 3.855, 15.723], [4.928, 3.8, 12.366], [3.343, 7.832, 16.428], [10.372, 6.344, 14.398], [5.576, 6.813, 17.869], [3.189, 3.204, 12.909], [2.379, 4.506, 19.318], [7.957, 1.977, 15.854], [2.743, 4.052, 14.471]]}, "structure_after_r2SCAN": {"cell_angstrom": [10.5, 10.5, 29.0], "elements": "Si Si Si O O Si O Si O O O O O Si O Si O Si O O O Si O O Si O O O O O Si Si Si O Si Si O Si O O O O Si O Si O O O O O Si Si O O O Si Si O O O Si O O Si O O O O O O O O Hf O O O Hf O O O O O O O O O O O Hf Hf O O O O Hf O Hf Hf Hf Hf Hf O O O O Hf O Hf O Hf Hf O O O O Hf O O Hf O Hf Hf Hf O O Hf Hf O Hf Hf O O O O Hf O O O O O O O O O Tb O Ti Ti Tb O O Ti O Ti O O O Ti O O O O O Ti O O O", "tags": "10000010011110101010001000001111110011000001101000111111111011110110100012221221221222211111122111212121121212221121112221122111221221211122122111111111111111111111111", "positions_angstrom": [[5.844, 7.324, 13.758], [4.351, 6.326, 8.909], [2.448, 8.462, 8.06], [2.838, 4.144, 6.22], [7.627, 9.33, 5.362], [5.653, 1.527, 7.809], [5.057, 0.931, 9.145], [7.677, 0.293, 6.056], [6.146, 0.677, 6.49], [7.534, 3.651, 13.602], [6.227, 8.369, 12.595], [3.848, 6.223, 10.434], [3.63, 5.017, 16.686], [7.079, 5.138, 6.162], [6.905, 0.047, 14.572], [1.261, 4.443, 6.47], [2.097, 1.717, 12.669], [0.442, 7.311, 6.41], [4.948, 9.377, 10.575], [1.574, 8.473, 6.676], [0.241, 3.421, 5.668], [9.214, 2.897, 5.985], [9.323, 5.411, 12.158], [8.537, 1.519, 5.326], [8.112, 7.9, 5.992], [5.745, 7.101, 8.75], [7.882, 7.853, 7.613], [10.353, 6.924, 7.861], [9.475, 4.835, 9.582], [0.125, 0.415, 11.22], [1.34, 8.308, 11.083], [8.97, 0.561, 11.28], [8.499, 5.331, 10.775], [1.231, 6.021, 9.981], [7.291, 6.694, 8.602], [4.309, 4.074, 6.898], [7.211, 4.414, 11.127], [6.139, 9.701, 11.684], [3.362, 9.729, 8.408], [4.557, 2.524, 7.21], [8.149, 4.062, 5.6], [8.451, 0.153, 7.474], [8.473, 1.536, 8.342], [10.306, 8.135, 11.619], [4.008, 10.399, 9.726], [7.405, 5.312, 7.754], [1.581, 8.496, 9.511], [3.285, 7.091, 7.974], [7.002, 2.208, 8.412], [9.685, 7.836, 5.558], [3.34, 8.404, 14.851], [6.412, 4.408, 12.548], [7.931, 6.7, 10.083], [6.331, 5.878, 13.227], [8.602, 4.58, 15.641], [7.455, 3.464, 15.277], [1.694, 0.554, 11.64], [8.869, 1.405, 9.899], [1.922, 9.481, 12.098], [4.376, 4.826, 8.333], [2.413, 5.802, 11.056], [9.724, 9.153, 14.245], [10.371, 2.619, 17.733], [0.192, 5.596, 8.846], [0.984, 4.418, 8.089], [2.782, 0.679, 10.434], [5.491, 0.443, 12.494], [9.368, 2.627, 7.583], [7.677, 10.014, 11.147], [7.318, 6.586, 5.428], [1.026, 5.926, 5.832], [5.529, 4.662, 5.972], [1.279, 10.284, 19.505], [4.028, 6.612, 21.799], [6.516, 1.365, 23.558], [4.028, 10.111, 21.8], [6.546, 3.094, 19.372], [6.558, 6.612, 21.601], [1.311, 6.608, 21.622], [5.503, 4.724, 19.998], [6.515, 4.863, 23.555], [3.716, 1.358, 23.618], [7.693, 1.3, 18.884], [8.955, 8.359, 23.621], [1.27, 4.858, 23.578], [6.515, 8.368, 23.551], [9.285, 3.105, 21.806], [4.84, 1.271, 16.28], [6.701, 10.013, 19.547], [4.265, 8.35, 18.229], [5.676, 9.772, 17.735], [10.417, 4.934, 19.601], [2.468, 1.659, 19.252], [6.557, 10.118, 21.597], [2.567, 6.609, 23.201], [7.959, 8.795, 18.816], [1.306, 6.514, 19.46], [4.178, 3.214, 15.842], [10.403, 1.356, 22.101], [9.098, 1.005, 17.472], [7.808, 10.11, 23.186], [5.206, 8.661, 20.008], [1.312, 10.11, 21.62], [5.308, 1.269, 19.83], [10.28, 1.1, 15.579], [2.567, 3.107, 23.201], [3.803, 9.877, 14.539], [10.4, 4.856, 22.104], [8.75, 6.923, 17.01], [7.808, 6.609, 23.188], [2.567, 10.109, 23.202], [9.284, 10.107, 21.804], [3.215, 6.929, 19.133], [2.393, 2.262, 16.548], [6.56, 3.108, 21.598], [1.099, 3.069, 19.43], [2.356, 4.379, 11.728], [8.468, 9.801, 16.421], [7.808, 3.106, 23.187], [3.715, 8.359, 23.618], [5.146, 4.861, 22.082], [4.265, 5.233, 18.536], [9.446, 5.107, 17.543], [1.312, 3.103, 21.619], [4.031, 3.11, 21.802], [7.128, 8.095, 17.037], [4.118, 1.127, 18.135], [6.536, 7.729, 15.152], [5.145, 8.363, 22.08], [5.148, 1.361, 22.081], [4.423, 2.223, 14.061], [1.271, 8.36, 23.578], [8.954, 4.856, 23.619], [0.579, 8.369, 19.927], [10.401, 8.359, 22.103], [4.874, 3.154, 18.076], [7.916, 4.103, 18.372], [10.54, 1.348, 20.03], [1.272, 1.36, 23.578], [8.958, 1.355, 23.62], [0.119, 3.471, 14.131], [9.285, 6.608, 21.809], [3.714, 4.86, 23.616], [2.957, 9.901, 18.411], [10.337, 8.542, 16.493], [8.812, 1.047, 12.845], [5.16, 0.578, 14.328], [8.648, 0.379, 14.553], [2.015, 5.91, 15.6], [0.788, 6.758, 17.534], [1.71, 8.142, 14.642], [9.52, 4.768, 13.884], [4.194, 7.297, 13.995], [0.222, 7.952, 13.406], [0.118, 10.204, 17.896], [0.595, 4.494, 16.469], [2.024, 7.08, 12.008], [0.756, 2.671, 15.909], [6.023, 3.941, 15.707], [4.955, 3.83, 12.291], [3.374, 7.918, 16.39], [10.417, 6.378, 14.378], [5.632, 6.879, 17.814], [3.245, 3.221, 12.873], [2.462, 4.579, 19.287], [7.994, 2.026, 15.81], [2.82, 4.107, 14.419]]}, "notes_on_the_results": {"known_limit": "Where our DFT code holds a lanthanide's 4f shell in the core, it uses pslibrary's PAW files with an added f projector. That projector was set by agreement with VASP, so a repeat in VASP isn't wholly independent. "}, "run_times": ["melt and quench of 2 cells with the learned potential PET-MAD, 64 runs (167 atoms): 2,082 to 5,155 s each on 4 vCPUs (AMD EPYC, Intel Xeon).", "r²SCAN relaxation in our DFT code, 128 runs (167 atoms): 120 to 1,335 s each on 16 vCPUs (AMD EPYC, Intel Xeon).", "HSE06 single point in our DFT code, 4 runs (167 atoms): 457 to 1,070 s each on 16 vCPUs (AMD EPYC, Intel Xeon)."]}